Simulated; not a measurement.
{"material": "amorphous Si₀.₆Sr₀.₄O₁.₆ on GaN", "family": "amorphous insulators on GaN and silicon carbide", "design": {"channel": "GaN", "host": "Si", "guest": "Sr", "share": 0.4, "nitrogen": 0}, "what": "one cell of amorphous Si₀.₆Sr₀.₄O₁.₆", "formula": "Sr17O69Si26", "method": "Quenched from the melt with the learned potential PET-MAD, which also gave the vibrations, and relaxed with its cell in r²SCAN (our DFT code). The gap with vibrations is from one snapshot, so its difference from the gap at rest is noisy. A gap is at Γ. It passes over one filled level for every 20 anions, and up to as many empty ones that are spread over fewer than ten atoms. The optical permittivity is from r²SCAN in VASP.", "check_against_measurements": {"summary": "Barriers for holes were compared with 18 photoemission values from three groups, mostly of simple oxides on GaN. A change of insulator within one group's values was 0.63 eV off, against 1.03 eV for predicting no change, but among the metal oxides alone it was hardly better than predicting no change. Barriers for electrons failed the same check (1.6 eV off, no better than no change), and oxynitrides, the interface's own dipole and the other properties are unchecked.", "properties": {"barrier for holes": {"bar": "missed, with an error in a change of 0.63 eV, where 0.5 was allowed and predicting no change gives 1.03", "least_change_taken_as_resolved": "0.65 eV"}}, "failed": {"barrier for electrons": "an error in a change of 1.63 eV, against a bar of 0.50 and 1.60 for predicting no change"}}, "known_limit": "Against 12 measured cases on GaN and SiC, ten of this method's conduction edges were within about 0.8 eV, as often high as low. MgO's was about 3 eV too low, and that of an oxide of Al and Ti 1.5 eV too high. So a change in the barrier for electrons between insulators was no better than predicting none.", "caveats": ["By our own rule, a cell is partly crystallised if its cations' strongest Bragg peak is over half a perfect crystal's. Glassy ones have 0.15 to 0.4 of it, and some lie between.", "The hybrid's gaps of these glasses can miss those of real films by about 2 eV either way. Silica's is 9.9 eV against a measured 8.9 (Afanas'ev and Stesmans, 2000), and MgO's barriers on GaN are 2.3 eV for holes and 0.1 for electrons, against a measured 1.2 and 2.8 (Supardan and colleagues, 2019)."], "quench_ps": 13.8, "partly_crystallised": false, "density_g_cm3": 3.249, "optical_permittivity_zz": 2.499, "gap_ev": {"r2scan": 4.658, "hse06": 5.735, "dielectric_dependent_pbe0": 7.932, "dielectric_dependent_pbe0_with_vibrations": 7.808}, "cations": {"Si": {"anions_around": 4.038, "median_bond_angstrom": 1.634}, "Sr": {"anions_around": 6.412, "median_bond_angstrom": 2.579}}, "largest_force_left_ev_angstrom": 0.042, "structure_from_learned_potential": {"lattice_angstrom": [[11.983, 0.0, 0.0], [0.0, 11.983, 0.0], [0.0, 0.0, 11.983]], "sites_fractional": [["Si", 0.1146, 0.4059, 0.3841], ["O", 0.8173, 0.6218, 0.9831], ["Sr", 0.1651, 0.7029, 0.5009], ["O", 0.9842, 0.4224, 0.4274], ["Sr", 0.9437, 0.339, 0.8585], ["Si", 0.4459, 0.0652, 0.6459], ["Si", 0.5535, 0.4056, 0.6904], ["O", 0.535, 0.2701, 0.0103], ["O", 0.8533, 0.403, 0.6682], ["O", 0.1133, 0.7307, 0.0908], ["O", 0.7926, 0.371, 0.4588], ["Si", 0.4463, 0.1963, 0.0783], ["Sr", 0.0442, 0.1093, 0.3197], ["O", 0.7618, 0.6683, 0.7786], ["O", 0.9889, 0.4058, 0.0526], ["O", 0.2239, 0.8295, 0.2586], ["O", 0.4533, 0.0112, 0.5241], ["Sr", 0.6266, 0.2994, 0.361], ["O", 0.8245, 0.9107, 0.0952], ["Si", 0.4146, 0.3923, 0.2397], ["O", 0.1072, 0.4202, 0.7372], ["O", 0.2248, 0.0311, 0.3583], ["Si", 0.1017, 0.7883, 0.207], ["Si", 0.6049, 0.548, 0.2614], ["O", 0.9376, 0.7688, 0.8582], ["O", 0.3453, 0.8016, 0.7968], ["O", 0.5654, 0.3294, 0.8038], ["O", 0.1356, 0.1017, 0.9687], ["O", 0.2926, 0.4381, 0.9331], ["O", 0.1539, 0.2853, 0.4348], ["Si", 0.8809, 0.8955, 0.2127], ["Sr", 0.1343, 0.8002, 0.9005], ["O", 0.4303, 0.4171, 0.6463], ["O", 0.5409, 0.7314, 0.7318], ["O", 0.798, 0.2035, 0.6115], ["Si", 0.0848, 0.549, 0.7623], ["Si", 0.7272, 0.0709, 0.2971], ["O", 0.289, 0.9467, 0.9414], ["Sr", 0.1712, 0.5197, 0.0959], ["O", 0.3825, 0.5902, 0.7929], ["O", 0.5392, 0.861, 0.1193], ["O", 0.5465, 0.4269, 0.2115], ["Sr", 0.8855, 0.9336, 0.7549], ["Si", 0.855, 0.4547, 0.3647], ["O", 0.6278, 0.6191, 0.1495], ["O", 0.9712, 0.2118, 0.1648], ["Si", 0.2757, 0.9584, 0.2613], ["Si", 0.9313, 0.712, 0.367], ["Si", 0.3765, 0.9263, 0.8386], ["Sr", 0.333, 0.1801, 0.449], ["O", 0.3351, 0.4947, 0.2149], ["Si", 0.2529, 0.0576, 0.0129], ["O", 0.1697, 0.6003, 0.8582], ["O", 0.7161, 0.4863, 0.3117], ["Sr", 0.0287, 0.2771, 0.5978], ["Si", 0.7706, 0.3351, 0.5907], ["Si", 0.988, 0.3431, 0.171], ["O", 0.637, 0.1297, 0.8878], ["Si", 0.5208, 0.9654, 0.1966], ["O", 0.3227, 0.6479, 0.003], ["O", 0.3587, 0.6948, 0.5966], ["O", 0.5193, 0.6071, 0.344], ["O", 0.6239, 0.9802, 0.2886], ["O", 0.8748, 0.5902, 0.3855], ["O", 0.3893, 0.2754, 0.1707], ["O", 0.1156, 0.1958, 0.767], ["O", 0.6922, 0.6951, 0.5778], ["O", 0.2454, 0.019, 0.142], ["O", 0.3479, 0.1531, 0.9935], ["O", 0.099, 0.3858, 0.2451], ["O", 0.9374, 0.1249, 0.8722], ["O", 0.1894, 0.5103, 0.4222], ["O", 0.0784, 0.9703, 0.8001], ["O", 0.3563, 0.0076, 0.7348], ["Sr", 0.8229, 0.1166, 0.0376], ["O", 0.052, 0.699, 0.2992], ["Sr", 0.2971, 0.3066, 0.7795], ["Sr", 0.6177, 0.8865, 0.5246], ["Sr", 0.3901, 0.5206, 0.4793], ["O", 0.0789, 0.6319, 0.6586], ["O", 0.6148, 0.5254, 0.7115], ["O", 0.7256, 0.1171, 0.426], ["Sr", 0.6913, 0.7846, 0.0129], ["O", 0.8478, 0.006, 0.2875], ["O", 0.571, 0.0332, 0.7021], ["O", 0.7896, 0.9794, 0.5816], ["O", 0.7127, 0.9306, 0.8556], ["O", 0.4093, 0.9396, 0.2724], ["O", 0.6351, 0.3473, 0.5947], ["O", 0.5005, 0.0859, 0.1356], ["Si", 0.3027, 0.5661, 0.8997], ["Si", 0.0684, 0.096, 0.8448], ["O", 0.7439, 0.3103, 0.945], ["O", 0.8494, 0.7843, 0.2847], ["Sr", 0.7586, 0.4656, 0.0818], ["O", 0.0196, 0.9002, 0.2132], ["Si", 0.8213, 0.0961, 0.5274], ["O", 0.963, 0.759, 0.4862], ["Si", 0.4054, 0.7026, 0.721], ["Si", 0.624, 0.2643, 0.9069], ["Sr", 0.8828, 0.6053, 0.6006], ["Si", 0.871, 0.6544, 0.8668], ["O", 0.4998, 0.9473, 0.8887], ["O", 0.9545, 0.5536, 0.8192], ["O", 0.4037, 0.1908, 0.6389], ["O", 0.8822, 0.3997, 0.2414], ["Si", 0.6505, 0.6551, 0.6972], ["O", 0.9476, 0.116, 0.4897], ["O", 0.7122, 0.1721, 0.2145], ["Sr", 0.4214, 0.6942, 0.1681], ["Si", 0.6091, 0.0083, 0.8314], ["O", 0.4241, 0.3469, 0.3686]]}, "structure_after_r2scan": {"lattice_angstrom": [[11.855, -0.032, -0.418], [-0.032, 11.747, 0.298], [-0.418, 0.298, 12.221]], "sites_fractional": [["Si", 0.1085, 0.3922, 0.3942], ["O", 0.7962, 0.6332, 0.964], ["Sr", 0.1609, 0.6886, 0.509], ["O", 0.9762, 0.397, 0.4319], ["Sr", 0.9253, 0.3492, 0.8615], ["Si", 0.4522, 0.0854, 0.6486], ["Si", 0.5622, 0.408, 0.7017], ["O", 0.533, 0.2824, 0.0291], ["O", 0.861, 0.3934, 0.6581], ["O", 0.1361, 0.7207, 0.1071], ["O", 0.7697, 0.3723, 0.4559], ["Si", 0.4372, 0.2119, 0.092], ["Sr", 0.0451, 0.0965, 0.3459], ["O", 0.7661, 0.6984, 0.7556], ["O", 0.9691, 0.4047, 0.0655], ["O", 0.2323, 0.8197, 0.2819], ["O", 0.4607, 0.0258, 0.5338], ["Sr", 0.6365, 0.2901, 0.3096], ["O", 0.8263, 0.9125, 0.0901], ["Si", 0.409, 0.4091, 0.2353], ["O", 0.0942, 0.4216, 0.754], ["O", 0.2378, 0.0395, 0.3382], ["Si", 0.1129, 0.7752, 0.2179], ["Si", 0.605, 0.564, 0.2468], ["O", 0.9424, 0.777, 0.8657], ["O", 0.343, 0.8021, 0.7824], ["O", 0.5464, 0.3277, 0.8157], ["O", 0.1412, 0.0764, 0.9729], ["O", 0.291, 0.4388, 0.944], ["O", 0.1492, 0.2661, 0.4423], ["Si", 0.8888, 0.8846, 0.2051], ["Sr", 0.1387, 0.8053, 0.9136], ["O", 0.4442, 0.4441, 0.6448], ["O", 0.5346, 0.7154, 0.7413], ["O", 0.7944, 0.1922, 0.5982], ["Si", 0.0702, 0.5529, 0.7697], ["Si", 0.7456, 0.0597, 0.2852], ["O", 0.3094, 0.9441, 0.9316], ["Sr", 0.1641, 0.5084, 0.0932], ["O", 0.3556, 0.5842, 0.7865], ["O", 0.5296, 0.8939, 0.1133], ["O", 0.5343, 0.4485, 0.195], ["Sr", 0.8817, 0.9376, 0.7445], ["Si", 0.8492, 0.4423, 0.3651], ["O", 0.6251, 0.6396, 0.1369], ["O", 0.978, 0.1995, 0.1775], ["Si", 0.2881, 0.9491, 0.2654], ["Si", 0.9343, 0.6998, 0.3592], ["Si", 0.386, 0.9227, 0.8284], ["Sr", 0.3412, 0.1889, 0.4406], ["O", 0.3245, 0.5137, 0.2249], ["Si", 0.2679, 0.0411, 0.0112], ["O", 0.1556, 0.6031, 0.8685], ["O", 0.7174, 0.4912, 0.2922], ["Sr", 0.0327, 0.2628, 0.6129], ["Si", 0.7669, 0.3274, 0.5869], ["Si", 0.9781, 0.3341, 0.1828], ["O", 0.6142, 0.1288, 0.9194], ["Si", 0.5219, 0.9767, 0.209], ["O", 0.3284, 0.66, 0.9902], ["O", 0.3576, 0.6964, 0.5898], ["O", 0.5283, 0.6244, 0.3287], ["O", 0.6351, 0.9742, 0.2968], ["O", 0.8798, 0.5767, 0.3885], ["O", 0.3698, 0.2999, 0.1606], ["O", 0.1489, 0.1895, 0.7743], ["O", 0.6557, 0.6776, 0.571], ["O", 0.2716, 0.9801, 0.1331], ["O", 0.3527, 0.1498, 0.0036], ["O", 0.0894, 0.3876, 0.2563], ["O", 0.9518, 0.1412, 0.8588], ["O", 0.187, 0.4937, 0.4393], ["O", 0.0758, 0.9709, 0.7962], ["O", 0.3669, 0.018, 0.7323], ["Sr", 0.8356, 0.1103, 0.0229], ["O", 0.0577, 0.6833, 0.3051], ["Sr", 0.3057, 0.3275, 0.7741], ["Sr", 0.5909, 0.8757, 0.4957], ["Sr", 0.4058, 0.5299, 0.4662], ["O", 0.0641, 0.6354, 0.6624], ["O", 0.6408, 0.5174, 0.7401], ["O", 0.7555, 0.127, 0.3996], ["Sr", 0.6738, 0.7992, 0.0082], ["O", 0.8615, 0.9846, 0.2893], ["O", 0.5783, 0.0719, 0.716], ["O", 0.7648, 0.9689, 0.5639], ["O", 0.733, 0.9618, 0.8645], ["O", 0.4244, 0.9261, 0.2906], ["O", 0.6383, 0.3421, 0.6182], ["O", 0.4892, 0.1132, 0.1818], ["Si", 0.2946, 0.5687, 0.902], ["Si", 0.0805, 0.0959, 0.8433], ["O", 0.7371, 0.3131, 0.9513], ["O", 0.8528, 0.7631, 0.2624], ["Sr", 0.7559, 0.4773, 0.077], ["O", 0.0284, 0.8871, 0.2097], ["Si", 0.8203, 0.0852, 0.521], ["O", 0.9586, 0.7577, 0.4719], ["Si", 0.3969, 0.697, 0.7172], ["Si", 0.6113, 0.2668, 0.9251], ["Sr", 0.8657, 0.6091, 0.5924], ["Si", 0.8636, 0.6683, 0.8601], ["O", 0.5185, 0.9259, 0.8735], ["O", 0.9394, 0.5604, 0.8188], ["O", 0.3988, 0.2094, 0.6314], ["O", 0.8679, 0.3764, 0.2496], ["Si", 0.6442, 0.6516, 0.6985], ["O", 0.9548, 0.0889, 0.5169], ["O", 0.7244, 0.1501, 0.1869], ["Sr", 0.408, 0.7144, 0.1604], ["Si", 0.6147, 0.0219, 0.8383], ["O", 0.4393, 0.3529, 0.3584]]}, "run_times": ["r²SCAN and HSE06 on the channel's crystal in our DFT code (4 atoms): 11 s on 16 vCPUs (Intel Xeon).", "melt, quench and vibrations of the glass with PET-MAD, 6 runs (112 atoms): 1,061 to 1,990 s each on 4 vCPUs (AMD EPYC, Intel Xeon).", "r²SCAN relaxation of the glass in our DFT code, 6 runs (112 atoms): 178 to 519 s each on 16 vCPUs (AMD EPYC, Intel Xeon).", "levels of the glass in our DFT code, once with HSE06 and twice with dielectric-dependent PBE0, 6 runs (112 atoms): 252 to 807 s each on 16 vCPUs (AMD EPYC).", "melt and quench of the insulator on the channel with PET-MAD, 10 runs (294 atoms): 1,393 to 2,003 s each on 16 vCPUs (AMD EPYC).", "r²SCAN relaxation of the stack in our DFT code, 10 runs (384 atoms): 543 to 762 s each on 16 vCPUs (AMD EPYC, Intel Xeon)."]}